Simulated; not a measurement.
{"formula": "LiBa4CuO4(CO3)2", "space_group": "I-42m", "property": "Seebeck coefficient against doping and temperature", "of": {"carriers": "electrons"}, "method": {"name": "Boltzmann equation at a constant relaxation time, on HSE06's bands with spin–orbit coupling, as our own script fitted them to its levels and r²SCAN's", "program": "The DFT code and BoltzTraP2 26.3.1", "known_error": "In our only tests with gaps over 1 eV in r²SCAN, on three oxides and TiCoSb, whose gaps reach 2.2 eV, it fell short of all 14 measured coefficients, typically by a third."}, "notes": ["BoltzTraP2 interpolated the bands from 89 k-points that symmetry leaves distinct, and misses further points near the edges by about 3 meV.", "Each mass is that of one parabolic band with as many electrons and the same conductivity or Seebeck coefficient.", "While one sign of carrier conducts, the coefficient depends on how the relaxation time changes with energy, and not on its length. The second set of values has scattering in proportion to the density of states, which in doped crystals missed measurements by more, nearly always falling short, and sometimes had the wrong sign.", "The highest power factor is sought among the dopings of 10¹⁷ to 10²¹ per cm³ that give the coefficient the carriers' own sign, and leave the Fermi level within 0.5 eV of the gap.", "Doping only moves the Fermi level in the static crystal's bands, which is crude at 10²¹ per cm³. Phonon drag and polarons are left out, and whether the crystal can be so doped or so heated isn't calculated.", "The remaining notes are on the crystal's structure and ground state.", "In our tests on oxides and fluorides of Cu or Ag that is beyond divalent, the gap in r²SCAN was typically 45 to 65% narrower than HSE06's, which may itself be too wide."], "caution": "Some of these results are doubtful; see the notes after them.", "values": {"net_doping_per_cm3": [1e+18, 1e+19, 1e+20, 1e+21], "seebeck_coefficient_microvolt_per_K": {"300 K": [-622, -424, -226, -51], "600 K": [-681, -482, -284, -93], "900 K": [-713, -515, -316, -120]}, "seebeck_coefficient_with_scattering_by_density_of_states_microvolt_per_K": {"300 K": [-616, -418, -220, -43], "600 K": [-670, -472, -273, -77], "900 K": [-699, -501, -302, -103]}, "seebeck_coefficient_by_axis_microvolt_per_K": {"a": {"300 K": [-622, -424, -226, -51], "600 K": [-681, -482, -284, -93], "900 K": [-713, -515, -316, -120]}, "c": {"300 K": [-570, -373, -196, -108], "600 K": [-727, -530, -340, -164], "900 K": [-786, -588, -391, -191]}}, "conductivity_over_relaxation_time_1e18_per_ohm_m_s": {"300 K": [0.014, 0.14, 1.4, 13], "600 K": [0.013, 0.13, 1.3, 12], "900 K": [0.012, 0.12, 1.2, 11]}, "conductivity_over_relaxation_time_by_axis_1e18_per_ohm_m_s": {"a": {"300 K": [0.021, 0.21, 2.1, 19], "600 K": [0.02, 0.2, 1.9, 18], "900 K": [0.018, 0.18, 1.8, 16]}, "c": {"300 K": [3.3e-07, 3.3e-06, 2.7e-05, 0.00035], "600 K": [3.1e-07, 3.1e-06, 3.1e-05, 0.00044], "900 K": [3.9e-07, 3.9e-06, 4e-05, 0.00051]}}, "fermi_level_above_the_conduction_band_bottom_eV": {"300 K": [-0.14, -0.08, -0.01, 0.13], "600 K": [-0.31, -0.19, -0.06, 0.12], "900 K": [-0.5, -0.32, -0.13, 0.1]}, "conductivity_mass_in_electron_masses": {"300 K": [2.0, 2.0, 2.1, 2.2], "600 K": [2.2, 2.2, 2.2, 2.4], "900 K": [2.3, 2.3, 2.3, 2.6]}, "seebeck_mass_in_electron_masses": {"300 K": [2.7, 2.7, 2.6, 1.7], "600 K": [2.1, 2.1, 2.1, 1.6], "900 K": [1.8, 1.8, 1.8, 1.5]}, "highest_power_factor_over_relaxation_time_1e10_W_per_m_K2_s": {"300 K": 7.6, "600 K": 14, "900 K": 18}, "doping_at_that_power_factor_per_cm3": {"300 K": 2e+20, "600 K": 4e+20, "900 K": 5e+20}, "seebeck_coefficient_at_that_power_factor_microvolt_per_K": {"300 K": -170, "600 K": -173, "900 K": -178}, "gap_of_these_bands_eV": 2.69}, "structure": {"cell": {"a": 5.761, "c": 15.256}, "sites": [["Li", "2a", 0, 0, 0], ["Ba", "8h", 0, 0.5, 0.1178], ["Cu", "2b", 0, 0, 0.5], ["C", "4e", 0, 0, 0.2262], ["O", "4e", 0, 0, 0.1409], ["O", "8i", 0.1381, 0.1381, 0.2666], ["O", "8i", 0.2269, 0.2269, 0.5015]], "relaxed_in": "r²SCAN", "starting_structure": "a calculated one from the Materials Project"}, "ground_state": {"method": "r²SCAN", "program": "dft", "energy_above_hull_meV_per_atom": 0, "magnetic_order": "none"}, "notes_on_the_results": {"notes": ["The bands are r²SCAN's, corrected by a fit to HSE06's own levels at 47 k-points. Near the edges the fit misses a point that is left out of it by about 12 meV, on average.", "The bands have a gap of 2.69 eV, against a gap of 1.43 eV in r²SCAN with spin–orbit coupling.", "Within 0.3 eV of their bottom, the conduction bands have minima at the zone-boundary point k = (0.5, 0.5, 0) (one valley). Here k is in the reciprocal axes of the conventional cell. Valleys with a barrier of under 15 meV between them count as one.", "The values without an axis are for grains of all orientations side by side. It can conduct under 5% as well along c as it does at best, so the coefficient there is of little use."]}, "run_times": {"this_property": ["r²SCAN+SOC single point with band energies, 4 runs (18 atoms, 32 k-points): from 12 s (bands at 5 k-points) to 49 s (bands at 97 k-points) on 16 vCPUs (AMD EPYC), summing to 99 s.", "Gaussian-process model of a hybrid's correction to the bands, 4 runs: 1 to 2 s each on 4 vCPUs (AMD EPYC), summing to 7 s.", "HSE06+SOC single point with band energies, 3 runs (18 atoms, 16 k-points, light settings): from 2.5 min (bands at 12 k-points) to 3.4 min (bands at 18 k-points) on 16 vCPUs (AMD EPYC), summing to 8.8 min.", "BoltzTraP2, band interpolation and Boltzmann transport (18 atoms, 16 bands, 89 irreducible k-points): 7 s on 4 vCPUs (AMD EPYC).", "BoltzTraP2, band interpolation and search for valleys (18 atoms, 16 bands, 89 irreducible k-points): 3 s on 4 vCPUs (AMD EPYC).", "Together these used 2.8 vCPU-hours."]}}